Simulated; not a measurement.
{"formula": "Nb3SIBr6", "space_group": "P3m1", "property": "spin–orbit splittings at the band edges", "method": {"name": "r²SCAN with spin–orbit coupling", "program": "dft", "known_error": "In our tests on 11 semiconductors with no atom heavier than tellurium, r²SCAN's split-off energies were typically 5% under the measured ones (in Carrier and Wei, arXiv:cond-mat/0403409), while its gaps are usually too narrow, and its spin splittings have had only one test against measurement (Sakano et al., arXiv:1205.3005)."}, "notes": ["The bands, and so the gap, were made self-consistent with spin–orbit coupling, with no atom moved.", "Coordinates of k are in the reciprocal axes of the conventional cell."], "caution": "Some of these results are doubtful; see the notes after them.", "structure": {"cell": {"a": 7.209, "c": 6.353}, "sites": [["Nb", "3d", 0.133, 0.867, 0], ["S", "1a", 0, 0, 0.2734], ["I", "1b", "1/3", "2/3", 0.7482], ["Br", "3d", 0.5016, 0.4984, 0.2224], ["Br", "3d", 0.8325, 0.1675, 0.735]], "relaxed_in": "r²SCAN+rVV10", "starting_structure": "a calculated one, made by putting other elements into a structure from the Materials Project or the Crystallography Open Database and relaxing it with the learned potential PET-OMat"}, "values": {"r²SCAN_gap_without_the_coupling_eV": 0.94, "r²SCAN_gap_with_the_coupling_eV": 0.93, "valence_top_at": "near k = (0.38, 0, 0.12)", "conduction_bottom_at": "near k = (0.46, 0, 0)", "valence_spin_splitting_meV": 13, "conduction_spin_splitting_meV": 4, "conduction_spin_splitting_coefficient_α_eV_Å": 0.06}, "ground_state": {"method": "r²SCAN+rVV10", "program": "dft", "energy_above_hull_meV_per_atom": 3, "magnetic_order": "none"}, "notes_on_the_results": {"notes": ["r²SCAN's gap with the coupling, 0.93 eV, is well under HSE06's with spin–orbit coupling, 1.58, which can make the spin splittings many times too large.", "Without the coupling, neither edge is a threefold level that lies clear of the other bands, so no split-off energy is given.", "Spins at the valence edge: the band's two branches lie 13 meV apart. The edge lies 0.176 Å⁻¹ from M, where time reversal makes them meet, and 7.9 meV higher than the band there. The mean of the two branches is higher at the edge too, and without the coupling the edge already lies 0.12 Å⁻¹ from M. So it has been moved by something besides the splitting, and no linear coefficient describes it. Close to M the band's branches part by 2αk, with α of 0.07 eV Å along [0 1 0], under 0.05 roughly along [2 1 −2], and next to nothing at right angles to both, which doesn't count as the edge's.", "Spins at the conduction edge: the band's two branches lie 4.3 meV apart. The edge lies 0.042 Å⁻¹ from M, where time reversal makes them meet, and 1.2 meV lower than the band there. Near M they part by 2αk, with a linear coefficient α of 0.06 eV Å roughly along [2 1 1] and next to nothing across it. The spins keep mostly to one axis, along [0 1 0]. Their component along it makes up 100% of their squared length, with each direction of k weighted by its splitting squared. The points that are equivalent to it, or nearly, have other axes, and over them all the share is 50%. Rashba's pattern makes up 48% of the spins' squared length, with the same weights.", "The remaining notes are on the crystal's structure and ground state.", "At its size, the gap in r²SCAN+rVV10 is typically 20 to 40% too narrow, by our tests, and can be under half the real one."]}, "run_times": {"this_property": ["r²SCAN single point, 2 runs (11 atoms): 8 s (48 k-points) and 11 s (150 k-points) on 4 vCPUs (AMD EPYC).", "r²SCAN single point with band energies (11 atoms, 5×5×5 k-mesh, bands at 75 k-points): 8 s on 16 vCPUs (AMD EPYC).", "r²SCAN single point with band energies (11 atoms, 5×5×5 k-mesh, bands at 28 k-points): 15 s on 4 vCPUs (AMD EPYC).", "r²SCAN+SOC single point with band energies (11 atoms, 80 k-points, with a search for the band edges over many further k-points): 30 s on 16 vCPUs (AMD EPYC).", "Together these used 12 vCPU-minutes."]}}